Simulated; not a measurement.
{"material": "amorphous SiO₂/largely crystalline HfO₂ with an oxide layer of 75% Ge and 25% Pm", "family": "dipole layers between amorphous silica and largely crystalline hafnia", "design": {"dopant": "Ge", "codopant": "Pm", "share": 25}, "added_cations_1e14_per_cm2": {"Ge": 5.44, "Pm": 1.81}, "method": "Learned potentials made this structure. NEP89 quenched the two films, and PET-MAD relaxed them, and then, with every mass set to 25 u, melted the middle of the stack at 5000 K, held it at 3200 K for 4.5 ps, cooled it to 1400 K in 9 ps and then to 100 K, and relaxed it. r²SCAN in our DFT code at 500 eV (PAW, Γ point, dipole correction) then relaxed it for up to 12 steps, towards 0.12 eV/Å. Atoms tagged 0 stayed where the potentials put them, and those tagged 2 moved as one body. The undoped stacks' and crystalline oxides' values were calculated beforehand in our DFT code, with the same PAW files. A threshold shift is the vacuum step of a blank, which is the same stack with a layer of HfO₂, less this stack's. The learned potential is poor for open 4f shells, so it melted La in place of Pm, and only the DFT relaxation tells the two apart. There Pm is trivalent, with its 4f electrons held in the core, so their levels are left out of the gap.", "check_against_measurements": "This method missed its check: for six elements, differences between mean shifts were 0.32 V off, where 0.25 was allowed and predicting no change gives 0.44. That supports a large change's direction, and not its size. The other quantities are unchecked. No measured shift was compared for Ge. No measured shift was compared for Pm.", "limits": "There is no silicon channel, gate metal or fixed charge, and the layer was put at the interface by hand. The potentials have no explicit long-range electrostatics. PET-MAD's energies favour large dipoles more than r²SCAN's do, so it probably exaggerates differences between layers. The slab's free faces can set its gap. The melt's height is fixed by an assumed volume for each oxide, which the added thickness mostly repeats.", "note": "This is one small glass. Its step scatters from glass to glass by 0.6 to 1.2 V, depending on the layer, so only the mean of many is a prediction. A state's shares are as our DFT code divides it among the atoms, and another division would give other shares.", "caution": "Some of these results are doubtful; see the notes after them.", "zero_of_the_shifts": "The blank only adds HfO₂ to HfO₂, which should shift nothing, yet its vacuum step lies 0.26 ± 0.05 V from that of the stack with no layer, for an unknown cause. So the zero of these shifts is unsure by about that much, and those from the blank were mostly more negative than the measured ones. This layer's mean shift is negative from the blank and positive from the stack with no layer, so the calculation doesn't show which way it moves a threshold.", "threshold_shift_of_all_cells_V": {"mean": -0.128, "standard_error": 0.075, "cells": 126, "mean_from_the_stack_with_no_layer": 0.147}, "r2SCAN": {"vacuum_step_hafnia_less_silica_eV": -2.054, "slab_gap_eV": 3.659, "highest_filled_state_shares": {"Si": 0.0, "O": 0.95, "Hf": 0.05, "Ge": 0.0, "Pm": 0.0}, "lowest_empty_state_shares": {"Si": 0.01, "O": 0.57, "Hf": 0.08, "Ge": 0.31, "Pm": 0.03}, "threshold_shift_V": -0.348, "largest_force_left_eV_per_angstrom": 0.117, "dopants": {"Ge": {"effective_coordination_number": 3.96, "oxygen_bond_angstrom": 1.76, "share_of_its_oxygens_on_Si": 0.14, "share_of_its_oxygens_on_Hf": 0.71}, "Pm": {"effective_coordination_number": 5.37, "oxygen_bond_angstrom": 2.366, "share_of_its_oxygens_on_Si": 0.42, "share_of_its_oxygens_on_Hf": 0.67}}, "Si_O_Si_bridges": 43, "oxygens_on_one_Si": 10, "O_O_bonds": 0}, "structure_from_the_learned_potentials": {"cell_angstrom": [10.5, 10.5, 29.0], "elements": "Si O O O O O Si Si Si O O Si O O O O Si O Si O O Si Si O O O Si O O Si O O Si Si O Si O Si O O Si Si Si O O O O O Si O O O O O O O O O Si O O O Si O Si O Si O O O Si O Hf Hf Hf O O O O O O O O O O O O Hf Hf Hf O O Hf Hf Hf O Hf Hf O Hf Hf O O O O O Hf O O O Hf Hf O Hf O O O Hf O Hf O O O O O O O O Hf O O O O O O Hf Hf Hf O Hf O O O O O O Ge O Pm O O O Ge O O O Ge Ge Ge O O Pm O O Ge O O", "tags": "11100010111010010101100000010100011110001100100101010010101101101001010122221122211221111112112221212121112211112111221221111222221221212221112211111111111111111111111", "positions_angstrom": [[8.109, 5.58, 11.247], [7.226, 6.888, 10.803], [4.572, 9.942, 9.896], [1.648, 9.165, 5.53], [3.771, 7.743, 5.153], [7.476, 1.032, 5.794], [2.401, 2.497, 11.819], [8.667, 5.42, 8.207], [7.061, 8.832, 13.932], [1.485, 1.232, 12.101], [5.294, 3.717, 11.185], [5.131, 8.196, 5.94], [0.008, 9.815, 12.625], [7.151, 5.95, 8.087], [3.136, 3.356, 7.096], [7.606, 8.81, 12.435], [9.757, 3.975, 6.184], [8.748, 5.053, 9.824], [4.71, 3.02, 7.068], [3.464, 2.091, 10.633], [2.085, 4.48, 9.066], [0.182, 9.459, 6.146], [2.316, 7.725, 5.849], [6.136, 0.165, 7.816], [9.752, 8.157, 5.809], [8.655, 4.036, 7.373], [6.038, 0.501, 6.256], [1.967, 9.611, 10.659], [9.465, 2.635, 5.379], [1.791, 4.991, 10.541], [4.958, 1.707, 6.13], [1.26, 6.576, 5.43], [10.224, 6.617, 5.994], [3.463, 9.047, 10.612], [7.277, 4.661, 12.283], [4.993, 2.484, 10.197], [5.792, 9.864, 13.976], [5.891, 5.716, 7.098], [1.317, 1.88, 8.397], [0.708, 3.971, 6.901], [6.057, 10.438, 9.427], [5.743, 4.223, 12.662], [0.189, 0.71, 8.556], [9.818, 6.382, 7.566], [9.535, 8.165, 10.739], [0.458, 9.828, 7.722], [9.933, 0.17, 5.431], [6.127, 1.306, 10.324], [9.016, 1.282, 6.147], [1.364, 3.677, 11.39], [6.062, 6.858, 5.924], [10.374, 0.452, 10.112], [9.345, 1.273, 7.768], [4.539, 5.926, 7.989], [3.519, 7.653, 9.803], [2.402, 7.455, 7.459], [9.354, 6.069, 12.2], [9.585, 5.311, 5.256], [0.767, 10.48, 11.395], [3.088, 5.571, 11.277], [4.741, 8.423, 7.51], [3.844, 8.652, 12.18], [10.473, 7.036, 11.508], [5.104, 2.772, 8.612], [7.907, 8.361, 10.922], [5.697, 9.625, 5.433], [1.774, 3.389, 7.967], [0.718, 6.178, 10.365], [5.662, 4.224, 6.498], [4.886, 5.486, 13.321], [3.788, 7.325, 8.266], [7.233, 9.403, 9.884], [4.449, 4.518, 23.407], [7.949, 9.771, 23.426], [6.199, 1.854, 22.311], [7.949, 0.739, 22.033], [10.06, 9.403, 19.344], [0.128, 4.327, 16.022], [6.201, 8.477, 23.795], [4.45, 3.266, 21.823], [7.953, 8.52, 21.84], [2.7, 6.027, 16.483], [5.636, 2.379, 16.284], [6.197, 5.666, 23.84], [6.196, 0.42, 23.847], [8.791, 5.672, 17.875], [4.542, 5.757, 18.204], [3.032, 6.459, 12.992], [5.644, 1.422, 18.382], [2.899, 7.146, 18.18], [9.671, 9.686, 16.767], [4.449, 0.738, 22.025], [9.777, 8.037, 18.02], [0.706, 5.437, 19.863], [4.449, 9.773, 23.422], [0.949, 0.74, 22.026], [0.949, 4.52, 23.413], [5.97, 8.672, 18.746], [4.451, 8.518, 21.839], [7.94, 6.132, 19.662], [7.948, 4.518, 23.411], [7.759, 4.509, 15.662], [2.699, 0.423, 23.843], [9.708, 7.041, 15.833], [6.688, 4.529, 19.776], [2.442, 9.169, 19.005], [2.701, 7.108, 22.32], [9.696, 3.226, 23.786], [9.778, 1.629, 20.155], [6.089, 7.058, 20.137], [4.722, 4.87, 19.894], [0.816, 0.211, 19.916], [9.702, 8.479, 23.796], [8.213, 2.899, 19.765], [0.876, 6.77, 18.304], [5.204, 10.288, 19.379], [7.95, 5.994, 22.028], [9.698, 1.857, 22.315], [6.495, 1.885, 20.156], [9.701, 7.11, 22.321], [2.701, 5.667, 23.841], [2.422, 1.62, 20.142], [1.246, 0.855, 17.959], [7.567, 2.568, 17.887], [1.466, 4.066, 18.663], [2.7, 3.227, 23.778], [0.944, 3.266, 21.829], [9.7, 0.422, 23.847], [2.699, 1.856, 22.309], [7.949, 3.267, 21.826], [2.76, 3.211, 16.075], [9.699, 5.667, 23.841], [0.951, 5.991, 22.027], [3.724, 7.799, 14.524], [0.95, 8.517, 21.839], [2.523, 2.489, 18.339], [0.949, 9.773, 23.422], [6.2, 7.109, 22.319], [6.198, 3.225, 23.78], [4.08, 2.168, 14.785], [7.805, 7.886, 18.399], [2.758, 6.214, 20.079], [4.45, 5.992, 22.022], [2.699, 8.479, 23.793], [8.36, 1.58, 15.544], [3.373, 0.295, 14.384], [8.198, 10.466, 16.266], [3.737, 0.881, 17.291], [5.213, 6.268, 15.765], [4.619, 8.146, 17.424], [5.685, 3.075, 13.831], [2.028, 5.212, 14.088], [7.33, 2.855, 16.141], [1.112, 7.384, 12.635], [3.155, 2.837, 13.202], [9.719, 6.962, 20.197], [9.253, 5.404, 16.226], [4.143, 9.349, 13.832], [1.826, 4.715, 15.728], [9.398, 4.499, 20.039], [8.258, 9.58, 14.732], [0.253, 8.816, 14.585], [6.843, 10.332, 17.381], [4.388, 3.091, 18.875], [2.501, 10.102, 17.495], [6.687, 7.48, 14.691], [1.918, 8.91, 16.401]]}, "structure_after_r2SCAN": {"cell_angstrom": [10.5, 10.5, 29.0], "elements": "Si O O O O O Si Si Si O O Si O O O O Si O Si O O Si Si O O O Si O O Si O O Si Si O Si O Si O O Si Si Si O O O O O Si O O O O O O O O O Si O O O Si O Si O Si O O O Si O Hf Hf Hf O O O O O O O O O O O O Hf Hf Hf O O Hf Hf Hf O Hf Hf O Hf Hf O O O O O Hf O O O Hf Hf O Hf O O O Hf O Hf O O O O O O O O Hf O O O O O O Hf Hf Hf O Hf O O O O O O Ge O Pm O O O Ge O O O Ge Ge Ge O O Pm O O Ge O O", "tags": "11100010111010010101100000010100011110001100100101010010101101101001010122221122211221111112112221212121112211112111221221111222221221212221112211111111111111111111111", "positions_angstrom": [[8.326, 5.695, 11.231], [7.458, 7.009, 10.783], [4.798, 9.942, 9.935], [1.648, 9.165, 5.53], [3.771, 7.743, 5.153], [7.476, 1.032, 5.794], [2.595, 2.553, 11.92], [8.667, 5.42, 8.207], [7.451, 8.928, 13.825], [1.608, 1.323, 12.141], [5.52, 3.797, 11.099], [5.131, 8.196, 5.94], [0.184, 9.843, 12.565], [7.151, 5.95, 8.087], [3.136, 3.356, 7.096], [7.87, 9.017, 12.296], [9.757, 3.975, 6.184], [8.868, 5.095, 9.808], [4.71, 3.02, 7.068], [3.659, 2.116, 10.747], [2.132, 4.427, 9.095], [0.182, 9.459, 6.146], [2.316, 7.725, 5.849], [6.136, 0.165, 7.816], [9.752, 8.157, 5.809], [8.655, 4.036, 7.373], [6.038, 0.501, 6.256], [2.164, 9.784, 10.638], [9.465, 2.635, 5.379], [1.98, 5.009, 10.56], [4.958, 1.707, 6.13], [1.26, 6.576, 5.43], [10.224, 6.617, 5.994], [3.614, 9.123, 10.592], [7.514, 4.75, 12.245], [5.143, 2.518, 10.195], [6.154, 9.92, 13.974], [5.891, 5.716, 7.098], [1.317, 1.88, 8.397], [0.708, 3.971, 6.901], [6.234, 10.483, 9.413], [6.002, 4.254, 12.578], [0.189, 0.71, 8.556], [9.818, 6.382, 7.566], [9.789, 8.227, 10.638], [0.458, 9.828, 7.722], [9.933, 0.17, 5.431], [6.304, 1.364, 10.288], [9.016, 1.282, 6.147], [1.582, 3.757, 11.499], [6.062, 6.858, 5.924], [10.459, 0.493, 10.131], [9.345, 1.273, 7.768], [4.539, 5.926, 7.989], [3.548, 7.727, 9.794], [2.402, 7.455, 7.459], [9.576, 6.198, 12.172], [9.585, 5.311, 5.256], [0.926, 10.583, 11.38], [3.331, 5.596, 11.197], [4.741, 8.423, 7.51], [4.04, 8.711, 12.145], [10.718, 7.136, 11.471], [5.104, 2.772, 8.612], [8.171, 8.474, 10.82], [5.697, 9.625, 5.433], [1.774, 3.389, 7.967], [0.932, 6.212, 10.37], [5.662, 4.224, 6.498], [5.148, 5.486, 13.299], [3.788, 7.325, 8.266], [7.477, 9.488, 9.764], [5.06, 4.783, 23.194], [8.56, 10.036, 23.212], [6.81, 2.119, 22.097], [8.56, 1.004, 21.819], [10.672, 9.663, 19.139], [0.607, 4.476, 16.032], [6.812, 8.741, 23.581], [5.061, 3.53, 21.609], [8.564, 8.785, 21.626], [3.227, 6.163, 16.329], [6.162, 2.61, 16.148], [6.808, 5.93, 23.626], [6.807, 0.684, 23.633], [9.211, 5.829, 17.684], [5.145, 5.933, 17.963], [3.351, 6.549, 12.877], [6.234, 1.651, 18.198], [3.476, 7.341, 17.975], [10.214, 9.915, 16.546], [5.06, 1.003, 21.812], [10.37, 8.289, 17.841], [1.296, 5.677, 19.685], [5.06, 10.037, 23.208], [1.56, 1.004, 21.812], [1.56, 4.784, 23.199], [6.54, 8.91, 18.477], [5.062, 8.783, 21.625], [8.513, 6.392, 19.468], [8.559, 4.783, 23.197], [8.268, 4.675, 15.431], [3.31, 0.687, 23.63], [10.236, 7.194, 15.678], [7.271, 4.769, 19.6], [3.032, 9.374, 18.702], [3.312, 7.373, 22.106], [10.307, 3.491, 23.572], [10.379, 1.891, 19.951], [6.661, 7.312, 19.914], [5.316, 5.106, 19.679], [1.402, 0.487, 19.714], [10.313, 8.743, 23.582], [8.809, 3.164, 19.532], [1.445, 6.984, 18.117], [5.741, 10.507, 19.133], [8.561, 6.258, 21.814], [10.309, 2.122, 22.101], [7.121, 2.111, 19.947], [10.312, 7.374, 22.107], [3.312, 5.932, 23.627], [3.036, 1.839, 19.947], [1.818, 1.11, 17.76], [8.178, 2.762, 17.668], [2.132, 4.315, 18.541], [3.311, 3.492, 23.564], [1.556, 3.531, 21.615], [10.311, 0.686, 23.633], [3.31, 2.12, 22.095], [8.56, 3.531, 21.612], [3.252, 3.402, 15.996], [10.31, 5.932, 23.627], [1.562, 6.256, 21.813], [4.17, 7.819, 14.427], [1.561, 8.782, 21.625], [3.123, 2.725, 18.142], [1.56, 10.038, 23.208], [6.811, 7.374, 22.105], [6.809, 3.489, 23.566], [4.489, 2.2, 14.75], [8.415, 8.149, 18.224], [3.383, 6.48, 19.88], [5.062, 6.256, 21.808], [3.31, 8.744, 23.579], [8.837, 1.738, 15.286], [3.734, 0.36, 14.254], [8.717, 10.647, 16.041], [4.278, 1.096, 16.968], [5.63, 6.395, 15.577], [5.196, 8.3, 17.179], [5.999, 3.048, 13.67], [2.295, 5.367, 13.987], [7.857, 3.03, 15.93], [1.392, 7.49, 12.571], [3.378, 2.879, 13.287], [10.307, 7.217, 19.98], [9.73, 5.573, 16.055], [4.508, 9.402, 13.768], [2.28, 4.867, 15.629], [10.009, 4.749, 19.838], [8.688, 9.639, 14.603], [0.652, 8.926, 14.468], [7.382, 10.539, 17.177], [4.985, 3.298, 18.689], [3.008, 10.331, 17.211], [7.158, 7.526, 14.518], [2.347, 9.161, 16.132]]}, "notes_on_the_results": {"known_limit": "Where our DFT code holds a lanthanide's 4f shell in the core, it uses pslibrary's PAW files with an added f projector. That projector was set by agreement with VASP, so a repeat in VASP isn't wholly independent. "}, "run_times": ["melt and quench of 2 cells with the learned potential PET-MAD, 64 runs (167 atoms): 2,065 to 4,726 s each on 4 vCPUs (AMD EPYC, Intel Xeon).", "r²SCAN relaxation in our DFT code, 127 runs (167 atoms): 105 to 1,175 s each on 16 vCPUs (AMD EPYC, Intel Xeon).", "HSE06 single point in our DFT code, 4 runs (167 atoms): 451 to 855 s each on 16 vCPUs (AMD EPYC)."]}